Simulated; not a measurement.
{"capacitor": "A film of polar (Pca2₁) Hf₀.₅Zr₀.₅O₂ (001), 6 cation planes thick, at the polar bulk's lattice, between Ta-ended TaN(111) electrodes", "model": "It's a periodic stack at 0 K, which starts as one domain with abrupt, coherent interfaces, though the search may move their outermost anions. One slab of the electrode joins the film's top to the next image's bottom, which shorts the capacitor. The cell's area is 79.2 Å², each plane has 6 of the film's cations, and the electrodes are strained onto it. The alloy is one ordered arrangement, with the same composition in every layer, so its gap can differ from a random alloy's. Unless a change is named, the film starts stoichiometric, with each face ending in half of a plane of O, one for each outermost cation. Polarisation is counted from the cubic fluorite's, with every O kept between its two planes of cations.", "method": "Plane-wave PAW DFT in VASP 6.6.1 at 520 eV, with 2 irreducible k-points, Gaussian smearing of 0.15 eV and no spin. For each face the learned potential PET-MAD proposed structures, from a basin-hopping search of the registry and the outermost atoms' places, at one orientation of the electrode. Where it found several low ones, they were ranked by three DFT steps each, in a film of 6 cation planes whose middle was held as in the bulk. The whole stack's atoms and its third cell vector were then relaxed in r²SCAN+rVV10, with PET-MAD proposing the steps. Every other method is a single point on that structure. A barrier is the distance from the Fermi level to the film's band edge, extrapolated to its outermost cations along the straight line of the electrostatic potential at its middle's atoms, whose slope is the field. In a polar (001) fluorite that line is fitted with a tail from each face, which falls to 31% a plane, so its field is the one that the middle would have without the faces' distortions. r²SCAN+rVV10's edges are those of a crystal that repeats the film's middle, on a Γ-centred mesh and without spin–orbit coupling. Each other method's edges are those, moved by its difference from r²SCAN+rVV10 in the bulk. r²SCAN+rVV10, PBEsol, LDA and RPBE, whose gaps are too small, are each self-consistent in the whole stack. The values with HSE06's edges keep r²SCAN+rVV10's potential and Fermi level in the stack. The polarisation is the Berry phase of the crystal that repeats the middle, and the displacement field adds the electrons' response to the film's field, by PBEsol's optical permittivity. A layer's offset is null where it lacks a fifth or more of the bulk's anions. A contact is a pair within 1.2 times the sum of its covalent radii, and isn't a bond where anions lie between two metals.", "known_errors": "These ideal interfaces miss our marks against measured ones, which are rough, oxidised and full of defects. Our 52 barriers with HSE06's edges are a mean of 0.6 eV (28%) off, counting three that we couldn't calculate as wholly wrong, and their changes between electrodes 0.47 eV (94%), with 71% of signs right. In GaN the Fermi level always came out too near the valence band, by up to 1.2 eV. In our own tests, HSE06 in the whole stack differed from its edges alone by a mean of 0.15 eV, and by up to 0.7 (25%). An electrode twice as thick moved two stacks' barriers by up to 0.07 eV (3%), and Quantum ESPRESSO matched VASP's PBEsol barriers to a mean of 0.01 eV (under 1%). The barriers' changes on switching also miss our mark. Eight are a mean of 0.7 eV (130%) from measured ones, which is worse than guessing no change. SrRuO₃'s screening length on BaTiO₃ is 2.1 and 3.4 times two measured ones. An electrode twice as thick moved two stacks' changes by 0.05 eV (14 and 10%). Faces of nearly the same energy can have very different barriers, and the search can miss a lower one. Between HfO₂, Hf₀.₅Zr₀.₅O₂ and ZrO₂ on one electrode, beyond the usual shift between those films, 30% of the barriers differed by over 0.25 eV (14% of their mean), and the worst by 2.5 eV, which can reverse the change on switching. So such a difference may come from the face that was found, and not from the film or electrode.", "numerical_checks": "The relaxation took 7 DFT points, and left a largest force of 0.021 eV/Å. A single point with spin ended with moments of up to 0.10 µB, on Zr, and an energy 0.014 eV a cell lower.", "doubts": ["Some of these results are doubtful; see the notes after them."], "the_film's_bulk": {"lattice": "stress-free", "atoms_in_its_cell": 12, "that_cell's_r²SCAN+rVV10_edges_A": [5.245, 5.035, 5.057], "angles_deg": [90.0, 90.0, 90.0], "gaps_eV": {"r²SCAN+rVV10": 4.59, "PBEsol": 4.03, "LDA": 3.97, "RPBE": 4.14, "TASK": 5.33, "HSE06": 5.75}, "the_polar_phase's_r²SCAN+rVV10_polarisation_across_the_film_uC_per_cm2": 54.7, "its_PBEsol_optical_permittivity": 5.22}, "the_electrodes": {"crystal": "rock-salt TaN", "face": "Ta-ended TaN(111)", "r²SCAN+rVV10_bulk_a_b_c_A": [4.387, 4.387, 4.387], "principal_strains_to_fit_the_film_percent": [-2.4, -2.6], "atomic_planes": 7, "atoms_in_its_first_plane": {"Ta": 10}}, "polarised_upwards": {"outcome": "It stays polar, with 115% of the bulk's polarisation across its middle.", "between_the_outermost_cation_planes_A": 12.54, "r²SCAN+rVV10_in_the_middle": {"upward_polarisation_of_its_structure_at_no_field_uC_per_cm2": 63.1, "strain_across_the_film_percent": -0.7}, "r²SCAN+rVV10_cation_planes_from_the_bottom": {"height_A": [0.0, 2.49, 5.02, 7.53, 10.04, 12.54], "cations'_offset_above_their_layer's_anions_A": [null, 0.32, 0.33, 0.34, 0.33, null], "that_offset_in_the_bulk_A": [0.29, 0.29, 0.29, 0.29, 0.29, 0.29], "states_at_the_Fermi_level_per_eV_and_cation": [0.23, 0.011, 0.001, 0.00078, 0.0077, 0.18], "cations'_mean_Bader_charge_e": [2.33, 2.66, 2.67, 2.67, 2.66, 2.15]}, "r²SCAN+rVV10_interfaces": {"bottom": {"outermost_cations_to_the_electrode's_first_plane_A": 2.84, "that_plane's_buckling_A": 0.09, "outermost_non-metals'_heights_beyond_those_cations_A": {"O": [1.45, 1.5, 1.52, 1.52, 1.57, 1.57]}, "contacts_from_the_film_to_the_electrode": [{"pair": "O–Ta", "per_nm2": 22.7, "shortest_and_mean_A": [2.12, 2.19]}, {"pair": "Hf–Ta", "per_nm2": 12.6, "shortest_and_mean_A": [2.94, 3.48]}, {"pair": "Zr–Ta", "per_nm2": 13.9, "shortest_and_mean_A": [3.0, 3.5]}], "Bader_charge_of_the_electrode's_nearer_half_e_per_nm2": 5.08, "outermost_non-metals'_mean_Bader_charges_e": {"O": -1.35}, "search": "PET-MAD relaxed 192 structures, and DFT tried 3. In J/m² over the chosen one they had 0.03, 0.00, 0.03 in r²SCAN+rVV10, roughly, and -0.04, 0.00, 0.06 on PET-MAD."}, "top": {"outermost_cations_to_the_electrode's_first_plane_A": 2.54, "that_plane's_buckling_A": 0.4, "outermost_non-metals'_heights_beyond_those_cations_A": {"O": [0.25, 0.27, 0.52, 0.54, 0.89, 1.0]}, "contacts_from_the_film_to_the_electrode": [{"pair": "O–Ta", "per_nm2": 10.1, "shortest_and_mean_A": [2.01, 2.14]}, {"pair": "Zr–Ta", "per_nm2": 15.1, "shortest_and_mean_A": [2.89, 3.31]}, {"pair": "Hf–Ta", "per_nm2": 15.1, "shortest_and_mean_A": [2.91, 3.35]}], "Bader_charge_of_the_electrode's_nearer_half_e_per_nm2": 1.36, "outermost_non-metals'_mean_Bader_charges_e": {"O": -1.32}, "search": "PET-MAD relaxed 192 structures, and DFT tried 4. In J/m² over the chosen one they had 0.05, 0.47, 0.44, 0.00 in r²SCAN+rVV10, roughly, and -0.09, -0.09, -0.05, 0.00 on PET-MAD."}}, "r²SCAN+rVV10_structure": {"formula": "O72Hf18Zr18Ta40N30", "cell_A": [[5.245, 0.0, 0.0], [0.005, 15.105, 0.0], [1.668, 1.385, 26.004]], "only_these_atoms_are_printed": "those from 0.7 Å inside the outermost cations' planes to 3.7 Å outside", "atoms_x_y_z_A": "Ta 0.76 9.23 -2.88; Ta 0.78 6.27 -2.88; Ta 3.41 7.73 -2.87; Ta 3.31 10.74 -2.85; Ta 0.78 0.19 -2.84; Ta 3.34 4.77 -2.83; Ta 0.77 3.21 -2.82; Ta 0.72 12.27 -2.81; Ta 3.41 1.75 -2.80; Ta 3.39 13.76 -2.79; O 4.34 6.22 -1.57; O 4.24 9.26 -1.57; O 4.19 12.13 -1.52; O 1.51 10.73 -1.52; O 1.51 4.74 -1.50; O 4.25 3.42 -1.45; Zr 2.56 12.61 -0.06; Hf 5.15 15.08 -0.04; Zr 2.53 2.50 -0.03; Hf 5.14 4.93 0.01; Zr 2.58 7.53 0.04; Hf 5.22 10.07 0.08; O 0.85 6.60 0.66; O 0.84 1.60 0.69; Hf 0.37 2.61 12.48; Hf 0.16 12.64 12.50; Zr 2.72 10.04 12.52; Zr 2.89 4.82 12.55; Hf 0.28 7.69 12.59; Zr 2.96 14.84 12.63; O 4.65 10.76 12.79; O 2.08 12.00 12.81; O 1.80 6.41 13.06; O 4.29 1.24 13.09; O 1.72 1.28 13.43; O 4.46 6.13 13.55; Ta 4.59 10.68 14.83; Ta 1.95 12.13 14.88; Ta 1.71 3.08 15.02; Ta 4.30 1.60 15.07; Ta 1.81 6.12 15.08; Ta 4.31 4.63 15.14; Ta 1.68 0.10 15.20; Ta 1.82 9.14 15.20; Ta 4.37 13.63 15.21; Ta 4.30 7.58 15.23"}}, "notes_on_the_results": {"doubts": ["The film is too thin to have a bulk-like middle, so no barrier or field is given, and its polarisation is rough.", "In this stack, the bottom electrode's plane 1, counted from the film, slid over the next by 1.7 Å, out of its crystal's stacking."]}, "run_times": ["r²SCAN+rVV10 relaxation of the film's bulk crystal in VASP (12 atoms): 974 s on 32 vCPUs (AMD EPYC).", "r²SCAN+rVV10, PBEsol, LDA, RPBE, TASK band edges of the film's bulk crystal in VASP (12 atoms): 110 s on 32 vCPUs (AMD EPYC).", "HSE06 band edges of the film's bulk crystal in VASP (12 atoms): 2,856 s on 32 vCPUs (AMD EPYC).", "r²SCAN+rVV10 Berry phases and PBEsol optical permittivity of the film's bulk crystal in VASP (12 atoms): 1,084 s on 32 vCPUs (AMD EPYC).", "r²SCAN+rVV10 relaxation of an electrode's bulk crystal in VASP (8 atoms): 528 s on 16 vCPUs (AMD EPYC).", "search for an interface's structure with the learned potential PET-MAD, 2 runs (142 atoms): 635 to 644 s each on 32 vCPUs (AMD EPYC, Intel Xeon).", "first relaxation of a capacitor with the learned potential PET-MAD, 7 runs (178 atoms): 27 to 48 s each on 8 vCPUs (AMD EPYC, Intel Xeon).", "r²SCAN+rVV10 relaxation of a capacitor in VASP, with steps from PET-MAD, 7 runs (178 atoms): 2,702 to 4,533 s each on 32 vCPUs (AMD EPYC).", "r²SCAN+rVV10 single point of a capacitor in VASP, with Bader charges by critic2 (178 atoms): 1,149 s on 32 vCPUs (AMD EPYC).", "PBEsol, LDA, RPBE single points of a capacitor in VASP (178 atoms): 1,074 s on 32 vCPUs (Intel Xeon).", "PBEsol single point of a capacitor in VASP (178 atoms): 861 s on 32 vCPUs (Intel Xeon).", "r²SCAN+rVV10 single point of a capacitor with spin in VASP (178 atoms): 2,160 s on 32 vCPUs (Intel Xeon).", "TASK single point of a capacitor in VASP (178 atoms): 1,129 s on 32 vCPUs (AMD EPYC).", "r²SCAN+rVV10 band edges and Berry phase of a crystal that repeats the film's middle in VASP (12 atoms): 70 s on 32 vCPUs (Intel Xeon)."]}